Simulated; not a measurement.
{"formula": "La3Ir2", "space_group": "P-3m1", "property": "orbital make-up of the electronic states", "method": {"name": "r²SCAN, with Löwdin's projections of the states", "program": "our DFT code", "known_error": "In our tests on 61 crystals, our DFT code and VASP agreed within 0.05 eV on a centre and 1 point on a share nine times in ten, but another choice of orbitals often changes a share by 10 to 60% of itself, and typically moves a centre by 0.1 eV, or by 0.3 for an early metal's d and 0.7 for a metal's p."}, "notes": ["Our DFT code projects the states on free atoms' orbitals, made orthogonal by Löwdin's method, and our own script averages over energy, so counts and shares are approximate.", "A shell's centre is the mean energy of the middle 80% of its filled states, over all its element's atoms, and its marks are the means around their 10% and 90% points. Its count includes its share of the bonds, so a formally empty shell has one too.", "Energies are from the Fermi level, and states are counted down to −12 eV, or −17 for La 5d. A shell may have gaps between its marks, so its centre is a mean and needn't be a level. Weight in a distant band can pull a mark far out, and the centre too.", "Densities of states are of both spins, and are converged to about 5%, except beside narrow peaks and in dips. Those at the Fermi level are averaged over about 0.1 eV, so beside a steep edge they take in its tail.", "The rest of the states lies in shells that aren't named, such as most elements' outer s, or in no orbital, as between the atoms. Most metals' empty p shells aren't projected on, so their neighbours' counts and shares take in part of that weight.", "The d shell of La is wide enough to take in part of the neighbours' states, so its weight in the filled states and at the Fermi level can be too high.", "The f shell of La is empty in the free atom, so its count is mixed in from other states, and its weight in the filled states and at the Fermi level depends much on the projection.", "These states are calculated without spin–orbit coupling, which would split Ir 5d."], "caution": "The crystal's structure or ground state is in some doubt; see the notes after the results.", "structure": {"cell": {"a": 4.674, "c": 7.355}, "sites": [["La", "1a", 0, 0, 0], ["La", "2d", "1/3", "2/3", 0.3413], ["Ir", "2d", "1/3", "2/3", 0.7849]], "relaxed_in": "r²SCAN", "starting_structure": "a calculated one from the Alexandria database"}, "values": {"filled_shells": {"La 5d": {"electrons_per_atom": 2.1, "centre_eV": -2.46, "lower_mark_eV": -3.8, "upper_mark_eV": -0.4}, "La 4f": {"electrons_per_atom": 0.2, "centre_eV": -2.33, "lower_mark_eV": -3.2, "upper_mark_eV": -0.6}, "Ir 5d": {"electrons_per_atom": 8.0, "centre_eV": -2.59, "lower_mark_eV": -3.3, "upper_mark_eV": -1.9}}, "states_at_the_fermi_level_per_eV_per_atom": 0.68, "mean_states_per_eV_per_atom_in_ranges_from_the_fermi_level": {"−1.5 to 0 eV": 0.4, "−0.3 to 0 eV": 0.52, "0 to 0.3 eV": 0.76, "0 to 1.5 eV": 1.02}, "shares_at_the_fermi_level_percent": {"La 5d": 60, "Ir 5d": 13, "La 4f": 6, "the rest": 22}, "states_at_the_fermi_level_per_eV_per_atom_of_its_element": {"La 5d": 0.67, "La 4f": 0.063, "Ir 5d": 0.22}}, "ground_state": {"method": "r²SCAN", "program": "our DFT code", "energy_above_hull_meV_per_atom": 33, "magnetic_order": "none"}, "notes_on_the_results": {"notes": ["Within 1.5 eV of the Fermi level the density of states, per eV and atom and averaged over about 0.1 eV, is highest (1.41) at +1.20 eV. Within 1.5 eV of the Fermi level it is lowest (0.034) at the lower end of that range.", "The remaining notes are on the crystal's structure and ground state.", "The crystal's relaxation moved far from the starting structure.", "Another structure of this formula, one from the Materials Project in space group R-3, lies 23 meV per atom below the crystal."]}, "run_times": {"this_property": ["Our DFT code, r²SCAN single point with density of states (5 atoms, 405 k-points, 2,304-point k-mesh for the density of states): 38 s on 4 vCPUs (Intel Xeon)."]}}